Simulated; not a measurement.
{"formula": "Nb2CAs", "space_group": "P6_3/mmc", "property": "the optical frequencies, with the atoms that move in each", "method": {"name": "lattice dynamics at Γ, starting from the crystal as relaxed in LDA", "program": "our DFT code", "run_in": "LDA", "as_run": ["Our DFT code calculated the vibrations at Γ by perturbation theory in LDA, for the relaxed crystal."], "in_general": "The harmonic frequencies at the zone centre of the primitive cell are calculated in the ground state's own method and magnetic order, for a metal or an insulator. They leave out the longitudinal shift, anharmonicity and the rest of the zone, so they can't show that a crystal is stable. Against 15 or more crystals' measurements, r²SCAN's and HSE06's highest frequency was typically 2 or 3% off, more if soft. Our DFT code gives the force constants, or VASP the forces on displaced atoms, from which our own scripts take them. The scripts impose the crystal's symmetry and the acoustic sum rule, and find the modes."}, "notes": ["Our DFT code calculated the vibrations at Γ by perturbation theory in LDA, for the relaxed crystal."], "structure": {"cell": {"a": 3.282, "c": 11.828}, "sites": [["Nb", "4f", "1/3", "2/3", 0.5946], ["C", "2a", 0, 0, 0], ["As", "2c", "1/3", "2/3", 0.25]], "relaxed_in": "LDA", "starting_structure": "a calculated one from the Materials Project"}, "values": {"lowest_optical_vibration_at_Γ_in_cm⁻¹": 117, "highest_vibration_at_Γ_without_the_longitudinal_shift_in_cm⁻¹": 637}, "notes_on_the_results": {"notes": ["Optical vibrations at Γ in cm⁻¹, each with the element that has the largest share of its kinetic energy: 117 (×2, 94% Nb), 138 (×2, 68% As), 156 (97% Nb), 195 (62% As), 207 (×2, 73% As), 207 (×2, 100% Nb), 241 (×2, 68% Nb), 266 (71% As), 283 (100% Nb), 303 (62% Nb), 556 (96% C), 559 (97% C), 628 (×2, 94% C), 637 (×2, 94% C).", "Each element's frequency in cm⁻¹, if one of its atoms moved in every primitive cell, all in step, with the other atoms held, as a root mean square over sites and directions: Nb 211, C 593 and As 199. That leaves out the forces between an atom and its own copies, the nearest 3.3 Å away, so an atom that moved alone could be far faster. The root mean square of all the frequencies at Γ, with the three acoustic ones as zero, is 346 cm⁻¹."]}, "run_times": {"this_calculation": ["Our DFT code, LDA DFPT Γ-point phonons with their ground state (8 atoms, 1,125 k-points): 83 s on 16 vCPUs (Intel Xeon)."]}}